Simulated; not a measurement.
{"formula": "CsFe2Cl8", "space_group": "C2/m", "property": "magnetic ordering temperature, exchange couplings and magnons", "method": {"name": "r²SCAN linear response, with a classical Monte Carlo", "program": "The DFT code and UppASD 6.0.2"}, "notes": ["The spins are turned slightly, with all the electrons free to relax, and the energy is mapped on E = −Σ J e·e over pairs of unit vectors, so a positive J favours parallel spins.", "The response leaves out the U with which the crystal was relaxed.", "The Curie–Weiss temperature is much rougher than an ordering temperature, and can have the wrong sign where couplings compete.", "A coupling's neighbours are the number of such pairs that an atom of its first site has, on average.", "An element's sites are numbered as they come in the structure.", "The remaining notes are on the crystal's structure and ground state.", "r²SCAN+U+rVV10 can choose the wrong magnetic order, or give one to a crystal that really has none."], "caution": "Some of these results are doubtful; see the notes after them.", "structure": {"cell": {"a": 13.049, "b": 6.305, "c": 8.78, "beta": 111.84}, "sites": [["Cs", "2a", 0, 0, 0], ["Fe", "4i", 0.2133, 0, 0.6834], ["Cl", "4i", 0.1659, 0, 0.4183], ["Cl", "4i", 0.3924, 0, 0.8136], ["Cl", "8j", 0.1392, 0.2644, 0.7703]], "relaxed_in": "r²SCAN+U+rVV10 (U = 2.5 eV on Fe)", "starting_structure": "a calculated one from the Alexandria database"}, "values": {"neel_temperature_K": null, "mean_field_temperature_K": 202, "curie_weiss_temperature_K": 147, "model_keeps_the_order": true, "magnon_bandwidth_meV": 42, "fastest_magnon_speed_km_per_s": 8.3, "slowest_magnon_speed_km_per_s": 1.4, "mean_spins_with_what_they_induce_μB": {"Fe": 4.49}, "chief_couplings": [{"pair": "Fe–Fe", "distance_Å": 4.85, "neighbours": 2, "spins": "opposed", "J_meV": -1.0}, {"pair": "Fe–Fe", "distance_Å": 5.29, "neighbours": 1, "spins": "parallel", "J_meV": -0.45}, {"pair": "Fe–Fe", "distance_Å": 6.3, "neighbours": 2, "spins": "parallel", "J_meV": 22.1}, {"pair": "Fe–Fe", "distance_Å": 7.25, "neighbours": 4, "spins": "opposed", "J_meV": -0.6}, {"pair": "Fe–Fe", "distance_Å": 7.48, "neighbours": 1, "spins": "opposed", "J_meV": -2.6}, {"pair": "Fe–Fe", "distance_Å": 12.61, "neighbours": 2, "spins": "parallel", "J_meV": 1.0}]}, "ground_state": {"method": "r²SCAN+U+rVV10", "program": "dft", "energy_above_hull_meV_per_atom": 104, "magnetic_order": "antiferromagnetic"}, "notes_on_the_results": {"notes": ["An oxide or a halide without a gap is often a false metal, whose couplings can be far from the real crystal's.", "In this calculation it is a metal. The moments on Cl1 (0.26 μB) and Cl2 (0.25 μB) count as induced, and not as spins. Induced moments are by Hirshfeld's partitioning.", "All of one atom's couplings add up to: Fe +52.3 meV. In such a sum each counts as positive where it favours this order. The model fades them out between 12 and 24 Å, and each sum is of the faded ones, though the chief couplings are given whole. In the model, parallel spins lie 7.2 meV per spin above this order, with the structure held.", "In the model this order is stable against every small turn, so no spiral, canting or other order lies lower.", "In a classical Monte Carlo (UppASD) it orders at 88 K, against 202 K in mean field. Its couplings of over a twentieth of the strongest join the spins only into chains. The Monte Carlo's figure then rests on what little holds the order together, and on the shape of the sample that was simulated, so it isn't given as a value. Whether and where the real crystal orders would also depend on quantum fluctuations and on the anisotropy, which is left out.", "The magnons are from linear spin-wave theory without anisotropy. The higher magnons would be broadened by the electrons' spin flips.", "The response is on a k-mesh of 144 points, with a smearing of 0.1 eV.", "A metal's distant couplings converge slowly. In our test on 142 metals of up to 16 atoms, by the force theorem, a k-mesh 1.5 times as fine, with the couplings faded out by 36 Å, changed the mean-field temperature by a median 1%. It changed those stiffnesses and magnon speeds that we would give as values by a median 3%, and one in ten by over 14%, and it reversed the order's stability against small turns in 9 of the metals.", "The remaining notes are on the crystal's structure and ground state.", "The ground state's Fermi level lies about 0.5 eV below a gap of about 2.0 eV, with 2 holes between them for every 22 atoms.", "The crystal comes out as a metal with its U, which suits insulators: a U favours moments, and an order of charges or orbitals that would open a gap can be missed."]}, "run_times": {"this_property": ["r²SCAN single point (22 atoms, 30 k-points, spin-polarised, light settings): 26 s on 16 vCPUs (Intel Xeon).", "r²SCAN single point with exchange couplings (22 atoms, 144 k-points, spin-polarised): 6.8 min on 16 vCPUs (Intel Xeon).", "UppASD, classical Heisenberg Monte Carlo temperature scan with the model's ground state and spin waves (4 spins and 682 couplings per cell, supercells of some thousands of spins): 1.8 min on 2 vCPUs (AMD EPYC).", "Together these used 2.0 vCPU-hours."]}}